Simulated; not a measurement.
{"formula": "NdCrS3", "space_group": "Pnma", "property": "effective masses", "method": {"name": "r²SCAN without spin–orbit coupling or phonons, as the bare bands' conductivity masses, averaged over each edge's carriers at 300 K", "program": "Our DFT code and BoltzTraP2 26.3.1", "known_error": "We have no test on magnets, whose masses depend strongly on the functional."}, "notes": ["A carrier's mass is the harmonic mean over directions.", "The distance to the next band is the least at one k-point, among the states within 0.1 eV of the edge.", "Real 4f levels, which are left out, can lie within the gap, and then take the place of a band edge.", "The moments are held in their order, which a real crystal may have lost at 300 K. Another order, even of nearly the same energy, can halve or double a heavy mass.", "The remaining notes are on the crystal's structure and ground state.", "The measured crystal that matches it was made under high pressure, and may be only metastable at normal pressure.", "Nd is calculated as trivalent, with its 4f electrons held in the core, so their moment and levels are left out. Its PAW file is pslibrary's, regenerated with an added f projector that was set by agreement with VASP.", "r²SCAN can choose the wrong magnetic order, or give one to a crystal that really has none."], "caution": "The crystal's structure or ground state is in some doubt; see the notes after the results.", "values": {"electron_mass_mₑ": 0.52, "electron_masses_by_direction_mₑ": {"along b": 0.36, "along a": 0.56, "along c": 0.82}, "electron_density_of_states_mass_mₑ": 0.53, "effective_density_of_conduction_states_at_300_K_per_cm3": 9.6e+18, "conduction_bottom_at": "Γ", "distance_to_the_next_conduction_band_of_its_spin_eV": 0.4, "hole_mass_mₑ": 0.57, "hole_masses_by_direction_mₑ": {"along b": 0.36, "along a": 0.48, "along c": 2.5}, "hole_density_of_states_mass_mₑ": 0.72, "effective_density_of_valence_states_at_300_K_per_cm3": 1.5e+19, "valence_top_at": "Γ", "distance_to_the_next_valence_band_of_its_spin_eV": 0.0}, "structure": {"cell": {"a": 7.729, "b": 3.777, "c": 13.154}, "sites": [["Nd", "4c", 0.0907, 0.25, 0.171], ["Cr", "4c", 0.3452, 0.25, 0.9484], ["S", "4c", 0.1955, 0.25, 0.7899], ["S", "4c", 0.3374, 0.25, 0.5047], ["S", "4c", 0.4831, 0.25, 0.1097]], "relaxed_in": "r²SCAN", "starting_structure": "a measured one from the Crystallography Open Database"}, "ground_state": {"method": "r²SCAN", "program": "our DFT code", "energy_above_hull_meV_per_atom": 0, "magnetic_order_without_4f_moments": "antiferromagnetic"}, "notes_on_the_results": {"notes": ["The remaining notes are on the crystal's structure and ground state.", "Against the structure on which the magnetic orders were first compared, the lowest one's relaxation strains the crystal by up to 1.1% and shifts atoms by up to 0.05 Å.", "Without a U, the gap in r²SCAN of a compound with moments on an open d shell can be several times too narrow."]}, "run_times": {"this_property": ["Our DFT code, r²SCAN single point with band energies, 6 runs (20 atoms, 120 k-points, spin-polarised): from 34 s (bands at 38 k-points) to 1.8 min (bands at 320 k-points) on 16 vCPUs (AMD EPYC), summing to 6.6 min.", "BoltzTraP2, band interpolation and Boltzmann transport (20 atoms, 8 bands, 365 irreducible k-points): 11 s on 4 vCPUs (AMD EPYC).", "Together these used 1.8 vCPU-hours."]}}